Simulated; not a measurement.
{"formula": "Zr2V3W", "space_group": "R-3m", "property": "magnetic moments under pressure", "method": {"name": "r²SCAN, from cells of slightly less and more volume with the shape and atoms relaxed, at 0 K", "program": "dft", "known_error": "In our tests of r²SCAN on three strongly magnetic metals, the net moment's fall with pressure was within 12% of the measured one in two of them, but three times too small in YFe₂, and in 29 crystals whose d ln m/d ln V was 1 or more, another meta-GGA found no magnetic order in half, and typically differed by a factor of two in the rest."}, "notes": ["The values leave out spin–orbit coupling."], "caution": "The crystal's structure or ground state is in some doubt; see the notes after the results.", "structure": {"cell": {"a": 5.343, "c": 12.446}, "sites": [["Zr", "6c", 0, 0, 0.3743], ["V", "9d", 0.5, 0, 0.5], ["W", "3a", 0, 0, 0]], "relaxed_in": "r²SCAN", "starting_structure": "a calculated one from the Alexandria database"}, "values": {"log_moment_slope_with_log_volume": 11.0, "hydrostatic_bulk_modulus_GPa": 136}, "ground_state": {"method": "r²SCAN", "program": "dft", "energy_above_hull_meV_per_atom": 33, "magnetic_order": "ferrimagnetic"}, "notes_on_the_results": {"notes": ["With 2% less and more volume (steps of 0.02 in ln V), and the shape and atoms relaxed, in the same magnetic order, the pressure changes by +2.83 and −2.59 GPa, which is a bulk modulus of 136 GPa. Each 1% of volume changes a by 0.36% and c by 0.28%.", "The integral of the spin density's size, which is 0.48 μB per atom, changes by −23.85% when squeezed and by +20.22% when stretched, so d ln m/d ln V is 11.02. The net moment changes by −0.121 and +0.091 μB per formula unit.", "The remaining notes are on the crystal's structure and ground state.", "DFT often gives a metal weak moments that the real one lacks, so this one's may not be real.", "In its magnetic order, a distortion strains the crystal by up to 0.4%, which is averaged out in the structure that is given."]}, "run_times": {"this_property": ["r²SCAN relaxation in a fixed cell, 11 runs (6 atoms, 810 k-points, spin-polarised): from 22 s (2 steps) to 35 s (3 steps) on 16 vCPUs (AMD EPYC), summing to 5.0 min."]}}